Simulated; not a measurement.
{"formula": "In7Sn4Bi", "space_group": "C2/m", "property": "Mössbauer parameters", "of": {"nucleus": "119Sn"}, "method": {"name": "r²SCAN", "program": "dft", "known_error": "In our tests its isomer shifts missed 27 measured ones by 0.12 mm/s on average, and its splittings were typically a quarter off, and too large for tin(II)."}, "notes": ["The parameters are for atoms at rest. Velocities are for the γ ray of 23.87 keV. The splitting has the sign of eQVzz, for the excited level's tabulated quadrupole moment Q of −132 mb (Stone, IAEA, INDC(NDS)-0833, 2021). A site's number counts its element's sites in the structure's order.", "The isomer shift is against CaSnO₃ or SnO₂, from the density at the nucleus by a straight line that is fitted to the measured shifts of 27 sites. How well it ranks similar crystals hasn't been tested.", "Spin–orbit coupling is left out, which can move the gradients at and beside In, Sn and Bi. In our tests it moved some heavy elements' by next to nothing, and Bi's in Bi₂Se₃ by over half.", "The remaining notes are on the crystal's structure and ground state.", "r²SCAN puts grey tin, the reference for Sn, about 0.1 eV per atom too far below white tin, the metal (against the real difference in Mehl et al., arXiv:2010.07168). So a metal's formation energy can be about 0.1 eV too high for each Sn atom, as our fit to measured intermetallics also finds, with a wide scatter. That changes its energy above the hull only where elemental Sn is a competing phase."], "values": {"sites": {"Sn1": {"isomer_shift_mm_per_s": 2.52, "quadrupole_splitting_mm_per_s": 0.72, "Vzz_1e21_V_per_m2": -8.33, "asymmetry": 0.49, "Vzz_axis": "along b (towards a neighbouring In)"}, "Sn2": {"isomer_shift_mm_per_s": 2.52, "quadrupole_splitting_mm_per_s": 0.71, "Vzz_1e21_V_per_m2": -8.36, "asymmetry": 0.39, "Vzz_axis": "along b (towards a neighbouring In)"}}, "mean_isomer_shift_mm_per_s": 2.52}, "structure": {"cell": {"a": 12.858, "b": 6.064, "c": 9.718, "beta": 119.35}, "sites": [["In", "2a", 0, 0, 0], ["In", "4i", 0.2453, 0, 0.997], ["In", "4i", 0.246, 0, 0.6583], ["In", "4i", 0.4969, 0, 0.6612], ["Sn", "4i", 0.0036, 0, 0.67], ["Sn", "4i", 0.2479, 0, 0.3299], ["Bi", "2b", 0, 0.5, 0]], "relaxed_in": "r²SCAN", "starting_structure": "a calculated one from the Alexandria database"}, "ground_state": {"method": "r²SCAN", "program": "dft", "energy_above_hull_meV_per_atom": 53, "magnetic_order": "none"}, "notes_on_the_results": {"notes": ["At Sn2, a coarser mesh of k-points changes the quadrupole splitting by 0.04 mm/s.", "By Löwdin's projections, Sn1's valence shell holds 1.48 s and 2.43 p electrons, of which the p orbital along the axis of Vzz holds 0.87 electrons, and the two across it 0.78 each on average; Sn2's valence shell holds 1.48 s and 2.43 p electrons, of which the p orbital along the axis of Vzz holds 0.87 electrons, and the two across it 0.78 each on average. These counts move charge from anions to cations, so they compare only between sites with like neighbours, and to about 0.03 electron. In our tests an imbalance of under 0.2 electron followed the gradient poorly. In a few test crystals an s electron was worth about +3.6 mm/s of shift, and a p electron −0.4."]}, "run_times": {"this_property": ["r²SCAN single point with electric field gradients, 2 runs (12 atoms): 11 s (288 k-points) and 22 s (576 k-points) on 16 vCPUs (AMD EPYC).", "r²SCAN single point (12 atoms, 288 k-points): 18 s on 16 vCPUs (AMD EPYC).", "Together these used 14 vCPU-minutes."]}}